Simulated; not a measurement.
{"fragment": "SiH3CH3", "formula": "SiCH6", "covered_by": "N(CH3)2*, 5 in the cell, or 3.7 a nm²", "face": "Mo₃Si(110)", "about": "Part of a network of reactions for the thermal atomic layer deposition of Mo3Si on itself. The slab was cut from the crystal at rev-vdW-DF2's lattice (a = 4.891 Å), and is 6.7 Å thick, with its lowest 44% of atoms held and Si outermost. In rev-vdW-DF2 it had the lowest surface energy of 15 endings of 5 low-index faces that aren't polar, each in its smallest cell, at chemical potentials midway between those of the film's equilibria with its two neighbouring solids. In rev-vdW-DF2's tests of this slab with Cl, CO and an adatom, a finer k-mesh than the energies' moved an energy of adsorption by up to 0.008 eV (0.5%), a wider cell (where the site was the same) by 0.005 eV (0.3%), and more held layers by 0.05 eV (3.1%), where the percentages are of those energies' mean size.", "method": "Plane-wave PAW DFT in our DFT code. rev-vdW-DF2 made the structures and vibrations, from starts that learned potentials proposed, and r²SCAN+rVV10, optB88-vdW and RPBE are single points on those structures. optB88-vdW is close kin to rev-vdW-DF2, so their agreement shows little. RPBE has no dispersion, so it binds large fragments too weakly, to the slab and to each other. A star marks what is adsorbed. Energies are electronic, with no zero-point energy unless they say so. PET-MAD ran with D3 dispersion. The slab is Mo48Si24, with its lowest 32 atoms held, in a cell of 1.35 nm² by 27.5 Å, with a dipole correction. Its k-mesh is 2×2 shifted for structures and 3×3 shifted for energies, which are extrapolated from a Gaussian smearing of 0.2 eV. Each energy had a search for lower electronic states. rev-vdW-DF2's also tested for a magnet, and the other methods have spin only where it found one. In a bond or a structure the slab's atoms are marked (s) and the layer's (l), and z is from the slab's highest atom under the layer alone. Atoms count as bonded within 1.22 times the sum of their covalent radii plus 0.1 Å, and hollows of different stacking aren't told apart. Wavenumbers are with the slab held still, so by the reduced mass the stretch of a bond to one of its atoms is too low, by up to about half where that atom is much the lighter. The layer is held still too, so the stretch of a heavy atom's bond to one of its light atoms can be several times too low. The layer's copies are spectators, and whatever the equation names is added to them. Every structure has that same count, which stay whole on the slab but are arranged anew, and its energy is taken against the layer alone, as its own search arranged it, which needn't be the lowest way. What is added can squeeze the spectators into the rest of a small cell, which can cost more than on a wide face at this coverage. Only a metal atom that is added, bare or in a complex, may bond to spectators, and not if one of its ligands is their like. Any other bond to one counts as another species, and so as another step. Whether such a layer would form, or last at a process's temperature, isn't tested here.", "the_layer_alone_in_rev-vdW-DF2": {"copies_by_their_bonds": {"N to 1 Mo and 1 Si": 3, "N to 1 Si": 2}}, "known_errors": ["Against 9 binding energies of H, O and small molecules on Ru, Rh and Ir, derived from measurements, the mean absolute error was 0.33 eV (29% of the mean size) in rev-vdW-DF2, 0.49 (43%) in r²SCAN+rVV10, 0.33 (29%) in optB88-vdW and 0.29 (25%) in RPBE. In rev-vdW-DF2, all of them were too strong. RPBE's error is mostly that of NH₃ and two alkanes, which it binds too weakly or not at all. In rev-vdW-DF2, 7 differences between them of over 0.2 eV (0.61 on average) were 25% off, and 100% had the right sign. So rev-vdW-DF2 missed our pass mark (0.2 eV and 25%, with differences under 50% off and 85% right in sign). Trends between faces are barely tested. No measured case had a halogen, a precursor or a large ligand, or was on Mo or a compound.", "That check is of clean faces. Among spectators only two values were checked, water's binding among O on Ru and CO's barrier to burning among O on Rh (with 0.44 of a layer, against the measured 0.5), and the mean absolute error was 0.18 eV (20% of the mean size) in rev-vdW-DF2, 0.33 (37%) in r²SCAN+rVV10, 0.18 (21%) in optB88-vdW and 0.27 (30%) in RPBE. These are too few for a pass.", "A lower arrangement may exist. A fragment that is no step's reactant has seldom had such a start.", "Of 161 random states and tops on covered faces, a search twice as long from another seed found one lower by over 0.1 eV for 29 (18%), by 1.12 eV at most, and only a higher one for 25. It found one for 1 of the 2 that had none.", "In 14 random cases with no spin in the narrower cells, VASP's r²SCAN+rVV10 gave the saddles' heights over their two ends within 0.008 eV of this program's on average (1.0% of their mean size), and 0.04 eV at worst."], "search": "The learned potential PET-MAD relaxed 56 starts, and then 48 changes to the lowest. The starts brought the free molecule down onto the layer or into a hole in it, or took its poses from the clean face, so a lower form may lie behind a barrier. Another learned potential relaxed the lowest again. DFT relaxed 6 of the proposed structures.", "reaction": "SiH3CH3(g) → SiH3CH3*", "its_energy_eV": {"covered": {"rev-vdW-DF2": -1.04, "r²SCAN+rVV10": -1.25, "optB88-vdW": -1.08, "RPBE": -0.37, "range": "0.88 eV, 94% of their mean size (0.21 eV without RPBE)", "signs": "agree"}, "clean": {"rev-vdW-DF2": -1.43, "r²SCAN+rVV10": -1.54, "optB88-vdW": -1.3, "RPBE": -0.75}}, "rise_from_the_clean_face_eV": {"rev-vdW-DF2": 0.38, "r²SCAN+rVV10": 0.29, "optB88-vdW": 0.22, "RPBE": 0.38, "range": "0.16 eV, 50% of their mean size (0.16 eV without RPBE)", "signs": "agree"}, "entrance": "PET-MAD pressed the molecule through the layer onto the slab and lifted it off in several ways, and DFT relaxed only the highest point of the lowest one or two, with the height of its centre held and springs that keep its bonds from stretching far, which can raise it. A point whose layer then moved by over 0.8 Å is passed over, so the easiest way in may be lower. It lay 2.5 Å from the slab, and at 0.08 eV against the free molecule in rev-vdW-DF2. So no clear barrier over the gas was seen, but the potential may hide one further in. The layer moved by up to 0.4 Å in that relaxation, so a point further in may lie higher.", "in_rev-vdW-DF2": {"bonded": "Si to 2 Mo and 2 Si; H to 1 Mo (×2)", "bonded_on_the_clean_face": "Si to 2 Mo and 2 Si; H to 1 Mo (×2)", "bonds_to_the_slab_Å": {"Si5–Mo(s)": [2.64, 2.67], "Si5–Si(s)": [2.72, 2.84], "H6–Mo(s)": [1.81], "H8–Mo(s)": [1.83]}, "own_bonds_Å": {"C1–H2": 1.1, "C1–H3": 1.1, "C1–H4": 1.1, "C1–Si5": 1.9, "Si5–H6": 1.72, "Si5–H7": 1.51, "Si5–H8": 1.69}, "bader_charge_e": -0.38, "bader_charges_e": {"C1": -0.68, "H2": 0.01, "H3": 0.01, "H4": 0.01, "Si5": 2.0, "H6": -0.52, "H7": -0.66, "H8": -0.54}, "work_function_eV": {"the_layer_alone": 3.42, "with_it": 3.75}, "wavenumbers_cm-1": "97 139 159 200 218 254 544 631 651 678 730 753 888 1091 1201 1219 1397 1400 1503 1559 2012 2935 3006 3045", "to_the_nearest_spectators_Å": ["H4–H(l) 2.18", "H8–H(l) 2.32", "H7–H(l) 2.85"], "structure_Å": "C1 0.00 0.00 2.97; H2 -0.20 -0.85 3.64; H3 -0.18 0.93 3.54; H4 1.06 -0.04 2.67; Si5 -1.22 -0.16 1.53; H6 -0.71 -1.76 1.18; H7 -2.50 -0.43 2.29; H8 -1.67 1.44 1.19; Mo(s) -0.76 -1.61 -0.63; Mo(s) -1.55 1.39 -0.64; Si(s) -3.18 -0.74 -0.27; Si(s) 0.88 0.55 -0.26; H(l) 2.51 1.46 2.05; H(l) -2.66 2.32 3.10; H(l) -5.25 -0.77 1.59"}, "run_times": ["a search for a fragment's layers with the learned potential PET-MAD (162 atoms): 3,865 s on 16 vCPUs (AMD EPYC).", "anneals by molecular dynamics, and relaxations with a learned potential, and not DFT (117 atoms): 123 s on one shared H100.", "relaxations with a learned potential, and not DFT, 2 runs (117 to 125 atoms): 2 s each on one shared H100.", "rev-vdW-DF2 relaxation of a slab in our DFT code, 11 runs (117 to 125 atoms): 153 to 519 s each on 16 vCPUs (AMD EPYC, Intel Xeon).", "rev-vdW-DF2 single point on a slab in our DFT code, with a search for lower electronic states, 6 runs (117 to 125 atoms): 30 to 1,091 s each on 16 vCPUs (AMD EPYC, Intel Xeon).", "a search for a fragment's poses with the learned potential PET-MAD (80 atoms): 609 s on 16 vCPUs (AMD EPYC).", "a search for a fragment's poses among spectators with the learned potential PET-MAD (125 atoms): 1,544 s on 16 vCPUs (AMD EPYC).", "r²SCAN+rVV10 single point on a slab in our DFT code, with a search for lower electronic states, 4 runs (117 to 125 atoms): 160 to 539 s each on 16 vCPUs (AMD EPYC, Intel Xeon).", "optB88-vdW single point on a slab in our DFT code, with a search for lower electronic states, 4 runs (117 to 125 atoms): 73 to 127 s each on 16 vCPUs (AMD EPYC, Intel Xeon).", "RPBE single point on a slab in our DFT code, with a search for lower electronic states, 4 runs (117 to 125 atoms): 49 to 152 s each on 16 vCPUs (AMD EPYC, Intel Xeon).", "rev-vdW-DF2 force constants of an adsorbate by finite differences in our DFT code, 2 runs (125 atoms): 414 to 438 s each on 16 vCPUs (AMD EPYC).", "rev-vdW-DF2 relaxation with a molecule's height held in our DFT code, with the learned potential PET-MAD choosing the steps, 2 runs (125 atoms): 97 to 147 s each on 16 vCPUs (AMD EPYC, Intel Xeon)."]}